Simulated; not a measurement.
{"formula": "K5BrCl4", "space_group": "C2/m", "property": "electric field gradients and quadrupole couplings", "method": {"name": "r²SCAN+rVV10", "program": "dft", "known_error": "In our tests on 74 crystals, 83 quadrupole couplings of various elements lay typically 10% from the measured ones, and within 25% four times in five, though small ones can be far off."}, "notes": ["The gradients are for atoms at rest. Vzz is the tensor's principal value of largest size. A coupling is the size of eQVzz/h, for the isotope's tabulated quadrupole moment Q (Stone, IAEA, INDC(NDS)-0833, 2021). A site's number counts its element's sites in the structure's order.", "The remaining notes are on the crystal's structure and ground state.", "The gap of a halide in r²SCAN+rVV10 is typically 25 to 35% too narrow, by our tests."], "caution": "Some of these results are doubtful; see the notes after them.", "structure": {"cell": {"a": 14.764, "b": 4.451, "c": 10.909, "beta": 119.49}, "sites": [["K", "2a", 0, 0, 0], ["K", "4i", 0.2023, 0, 0.8069], ["K", "4i", 0.3949, 0, 0.6044], ["Br", "2c", 0, 0, 0.5], ["Cl", "4i", 0.2016, 0, 0.2969], ["Cl", "4i", 0.4018, 0, 0.1001]], "relaxed_in": "r²SCAN+rVV10", "starting_structure": "a calculated one from the Alexandria database"}, "values": {"sites": {"K1": {"Vzz_1e21_V_per_m2": -0.082, "asymmetry": 0.96, "isotope": "39K", "quadrupole_coupling_size_MHz": 0.119, "highest_NQR_line_MHz": 0.068}, "K2": {"Vzz_1e21_V_per_m2": -0.22, "asymmetry": 0.58, "isotope": "39K", "quadrupole_coupling_size_MHz": 0.324, "highest_NQR_line_MHz": 0.171}, "K3": {"Vzz_1e21_V_per_m2": 0.23, "asymmetry": 0.67, "isotope": "39K", "quadrupole_coupling_size_MHz": 0.342, "highest_NQR_line_MHz": 0.183}, "Br": {"Vzz_1e21_V_per_m2": 0.96, "asymmetry": 0.8, "isotope": "79Br", "quadrupole_coupling_size_MHz": 7.16, "highest_NQR_line_MHz": 3.94}, "Cl1": {"Vzz_1e21_V_per_m2": -0.29, "asymmetry": 0.67, "Vzz_axis": "at 54° to its shortest bond (to K)", "isotope": "35Cl", "quadrupole_coupling_size_MHz": 0.576, "highest_NQR_line_MHz": 0.309}, "Cl2": {"Vzz_1e21_V_per_m2": -0.29, "asymmetry": 0.24, "Vzz_axis": "at 45° to its shortest bond (to K)", "isotope": "35Cl", "quadrupole_coupling_size_MHz": 0.577, "highest_NQR_line_MHz": 0.292}}}, "ground_state": {"method": "r²SCAN+rVV10", "program": "dft", "energy_above_hull_meV_per_atom": 3, "magnetic_order": "none"}, "notes_on_the_results": {"notes": ["By Löwdin's projections, Cl1's p orbital along the axis of Vzz holds 1.94 electrons, and the two across it 1.94 each on average; Cl2's p orbital along the axis of Vzz holds 1.94 electrons, and the two across it 1.94 each on average. These counts move charge from anions to cations, so they compare only between sites with like neighbours, and to about 0.03 electron. In our tests an imbalance of under 0.2 electron followed the gradient poorly.", "Where the asymmetry is near 1, Vzz's sign and axis say little."]}, "run_times": {"this_property": ["r²SCAN+rVV10 single point with electric field gradients (10 atoms, 120 k-points): 39 s on 4 vCPUs (Intel Xeon).", "r²SCAN+rVV10 single point (10 atoms, 120 k-points): 39 s on 4 vCPUs (Intel Xeon).", "Together these used 5.2 vCPU-minutes."]}}